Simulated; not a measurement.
{"formula": "Cs4Sc3NpSe8", "space_group": "R-3m", "property": "orbital make-up of the electronic states", "method": {"name": "r²SCAN+rVV10, with Löwdin's projections of the states", "program": "our DFT code", "known_error": "In our tests on 61 crystals, our DFT code and VASP agreed within 0.05 eV on a centre and 1 point on a share nine times in ten, but another choice of orbitals often changes a share by 10 to 60% of itself, and typically moves a centre by 0.1 eV, or by 0.3 for an early metal's d and 0.7 for a metal's p."}, "notes": ["Our DFT code projects the states on free atoms' orbitals, made orthogonal by Löwdin's method, and our own script averages over energy, so counts and shares are approximate.", "A shell's centre is the mean energy of the middle 80% of its filled states, over all its element's atoms, and its marks are the means around their 10% and 90% points. Its count includes its share of the bonds, so a formally empty shell has one too.", "Energies are from the valence-band top, and states are counted down to −12 eV, or −17 for Cs 5p, Sc 3d, Np 6d and Se 4p. A shell may have gaps between its marks, so its centre is a mean and needn't be a level. Weight in a distant band can pull a mark far out, and the centre too.", "In reality the 5f states of Np are much changed by spin–orbit coupling and by correlation, which are left out, so their figures are only a rough guide.", "The shares of the highest filled and the lowest empty state are means over any states that are degenerate with them. Those within 0.3 eV can differ, since a flatter band nearby can outweigh that state.", "The rest of the states lies in shells that aren't named, such as most elements' outer s, or in no orbital, as between the atoms. Most metals' empty p shells aren't projected on, so their neighbours' counts and shares take in part of that weight.", "The empty d shell of Cs isn't projected on, so the other atoms' shares take in part of that weight.", "The d shells of Sc and Np are wide enough to take in part of the neighbours' states, so their weight in the filled states can be too high.", "These states are calculated without spin–orbit coupling, which would split Cs 5p and Se 4p, and could mix or swap the make-up of the band edges.", "The remaining notes are on the crystal's structure and ground state.", "A partly filled 5f shell has several states in r²SCAN, and a calculation can end in one that is up to 0.1 eV per atom above the lowest, with another gap and another ranking of the magnetic orders.", "The ground state's moments on neptunium are the spins alone, without the orbital moments that spin–orbit coupling brings. The real moments on neptunium, and their order, may be quite different, or they may vanish.", "r²SCAN puts the filled 5f levels of neptunium too high and the empty ones too low, so the real gap may be much wider than r²SCAN's.", "The ground state's two gaps alone don't show whether spin–orbit coupling has inverted the bands.", "r²SCAN+rVV10 can choose the wrong magnetic order, or give one to a crystal that really has none."], "caution": "The crystal's structure or ground state is in some doubt; see the notes after the results.", "structure": {"cell": {"a": 8.196, "c": 24.79}, "sites": [["Cs", "3a", 0, 0, 0], ["Cs", "9e", 0.5, 0, 0], ["Sc", "9d", 0.5, 0, 0.5], ["Np", "3b", 0, 0, 0.5], ["Se", "6c", 0, 0, 0.2256], ["Se", "18h", 0.1585, 0.8415, 0.106]], "relaxed_in": "r²SCAN+rVV10", "starting_structure": "a calculated one from the Alexandria database"}, "values": {"filled_shells": {"Cs 5p": {"electrons_per_atom": 6.0, "centre_eV": -9.86, "lower_mark_eV": -10.5, "upper_mark_eV": -9.5}, "Sc 3d": {"electrons_per_atom": 1.6, "centre_eV": null, "lower_mark_eV": null, "upper_mark_eV": -2.2}, "Np 6d": {"electrons_per_atom": 2.0, "centre_eV": null, "lower_mark_eV": null, "upper_mark_eV": -2.4}, "Np 5f": {"electrons_per_atom": 4.2, "centre_eV": -0.52, "lower_mark_eV": -2.0, "upper_mark_eV": -0.2}, "Se 4p": {"electrons_per_atom": 4.9, "centre_eV": -2.95, "lower_mark_eV": -4.2, "upper_mark_eV": -1.9}}, "shares_within_0.3_eV_of_the_valence_band_top_percent": {"Np 5f": 80, "Se 4p": 14, "Sc 3d": 4, "the rest": 2}, "shares_within_0.3_eV_of_the_conduction_band_bottom_percent": {"Sc 3d": 59, "Np 6d": 11, "Se 4p": 5, "Np 5f": 1, "the rest": 24}, "shares_of_the_highest_filled_state_percent": {"Np 5f": 72, "Se 4p": 27, "the rest": 2}, "shares_of_the_lowest_empty_state_percent": {"Sc 3d": 45, "Np 6d": 20, "Se 4p": 4, "the rest": 31}, "other_spins_edge_below_the_valence_band_top_eV": 1.3, "other_spins_edge_above_the_conduction_band_bottom_eV": 0.08, "top_and_bottom_have_opposite_spins": false}, "ground_state": {"method": "r²SCAN+rVV10", "program": "our DFT code", "energy_above_hull_meV_per_atom": 18, "magnetic_order": "ferromagnetic", "kind_of_order_is_decided_in_this_method": false}, "notes_on_the_results": {"notes": ["Part of Sc 3d lies far down, among the s bands, which pull its lower mark down to −8.5 eV, and can pull its centre too, which comes out at −3.12 eV, so neither is given as a value.", "Part of Np 6d lies far down, among the s bands, which pull its lower mark down to −13.2 eV, and can pull its centre too, which comes out at −4.71 eV, so neither is given as a value.", "The highest energy at which Cs 5p holds most of the states is −9.34 eV, and the next band begins 4.50 eV above that.", "The remaining notes are on the crystal's structure and ground state.", "The magnetic order is undecided, since the lowest states are too close to rank with confidence."]}, "run_times": {"this_property": ["Our DFT code, r²SCAN+rVV10 single point with density of states (16 atoms, 100 k-points, 448-point k-mesh for the density of states, spin-polarised): 8.5 min on 16 vCPUs (Intel Xeon)."]}}